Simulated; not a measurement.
{"formula": "Ca2CrF6", "space_group": "P2_1/c", "property": "band gap and magnetic moments under pressure", "method": {"name": "r²SCAN+U (U = 1 eV on Cr), from cells of slightly less and more volume with the shape and atoms relaxed, at 0 K", "program": "dft", "known_error": "In our tests of r²SCAN on nine mostly stiff crystals without moments, the gap's dE/d ln V was on average 1.0 eV from the measured one and its dE/dP 7 meV per GPa, though a soft crystal's error per GPa can be many times that, and those tests say nothing of a magnet's slopes."}, "notes": ["The remaining notes are on the crystal's structure and ground state.", "In our tests on five chlorides and bromides, the gap in r²SCAN with a U was up to 1.5 eV too narrow. We have tested no fluoride, whose gap may be several eV too narrow.", "r²SCAN+U can choose the wrong magnetic order, or give one to a crystal that really has none."], "caution": "The crystal's structure or ground state is in some doubt; see the notes after the results.", "structure": {"cell": {"a": 5.729, "b": 5.479, "c": 10.597, "beta": 118.27}, "sites": [["Ca", "4e", 0.3161, 0.0499, 0.8042], ["Cr", "2a", 0, 0, 0], ["F", "4e", 0.0176, 0.1601, 0.1749], ["F", "4e", 0.3259, 0.1602, 0.018], ["F", "4e", 0.3351, 0.7289, 0.1622]], "relaxed_in": "r²SCAN+U (U = 1 eV on Cr)", "starting_structure": "a calculated one from the Alexandria database"}, "values": {"gap_slope_with_pressure_meV_per_GPa": -36.2, "gap_slope_with_log_volume_eV": 1.34, "least_direct_gap_slope_with_log_volume_eV": 1.22, "log_moment_slope_with_log_volume": 0.02, "hydrostatic_bulk_modulus_GPa": 37.1}, "ground_state": {"method": "r²SCAN+U", "program": "dft", "energy_above_hull_meV_per_atom": 113, "band_gap_eV": 2.43, "magnetic_order": "ferromagnetic", "kind_of_order_is_decided_in_this_method": false}, "notes_on_the_results": {"notes": ["With 2% less and more volume (steps of 0.02 in ln V), and the shape and atoms relaxed, in the same magnetic order, the pressure changes by +0.74 and −0.74 GPa, which is a bulk modulus of 37.1 GPa. Each 1% of volume changes a by 0.11%, b by 0.51% and c by 0.40%, and the angles too.", "The r²SCAN+U gap changes by −24 meV when squeezed and by +30 meV when stretched, so dE/d ln V is 1.34 eV and dE/dP is −36.2 meV per GPa.", "The least direct gap changes by −21 meV when squeezed and by +27 meV when stretched, so its dE/d ln V is 1.22 eV and its dE/dP is −32.8 meV per GPa.", "The integral of the spin density's size, which is 0.45 μB per atom, changes by −0.03% when squeezed and by +0.03% when stretched, so d ln m/d ln V is 0.02. The net moment doesn't change.", "The remaining notes are on the crystal's structure and ground state.", "The magnetic order is undecided, since the lowest states are too close to rank with confidence."]}, "run_times": {"this_property": ["r²SCAN+U relaxation in a fixed cell, 9 runs (18 atoms, 150 k-points, spin-polarised): from 22 s to 2.1 min (both of those: 4 steps) on 16 vCPUs, summing to 9.2 min.", "r²SCAN+U single point with band energies, 3 runs (18 atoms, 150 k-points, spin-polarised): from 12 s (bands at 47 k-points) to 60 s (bands at 30 k-points) on 16 vCPUs, summing to 1.7 min.", "Together these used 2.9 vCPU-hours."]}}